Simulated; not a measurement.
{"formula": "Pd4Cu2Ag", "space_group": "R-3m", "property": "Bader charges", "method": {"name": "r²SCAN, with Bader's analysis of the density", "program": "our DFT code", "known_error": "In our tests on over 100 crystals, our DFT code's and VASP's mean charges of an element differed by 0.01 e in the median, and by about 0.3 e at most, in perchlorates, where our DFT code's match a calculation with all the electrons."}, "notes": ["A Bader charge is not an oxidation state: in a salt it's usually smaller, and in an alloy it also counts how the atoms share the space.", "Our own script averages the atoms' charges, and gives any maximum of the density on a bond between two like atoms of a non-metal or metalloid to those atoms.", "Electrons between the atoms, as in an electride, count as an atom's unless the density has a maximum there."], "values": {"mean_charges_e": {"Pd": -0.15, "Cu": 0.25, "Ag": 0.11}, "mean_basin_volumes_Å3": {"Pd": 15.5, "Cu": 11.6, "Ag": 15.2}}, "structure": {"cell": {"a": 2.749, "c": 46.128}, "sites": [["Pd", "6c", 0, 0, 0.192], ["Pd", "6c", 0, 0, 0.3849], ["Cu", "6c", 0, 0, 0.0965], ["Ag", "3a", 0, 0, 0]], "relaxed_in": "r²SCAN", "starting_structure": "a calculated one from the Alexandria database"}, "ground_state": {"method": "r²SCAN", "program": "our DFT code", "energy_above_hull_meV_per_atom": 39, "magnetic_order": "none"}, "run_times": {"this_property": ["Our DFT code, r²SCAN single point with Bader charges (7 atoms, 1,323 k-points): 31 s on 4 vCPUs (AMD EPYC)."]}}